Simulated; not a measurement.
{"formula": "Sr8Al7", "space_group": "P2_13", "property": "vacancy", "of": {"defect": "Al vacancy", "site": ["Al", "12b", 0.0004, 0.3314, 0.0629], "charge": 0}, "method": {"name": "r²SCAN supercell, relaxed in a fixed cell", "program": "dft", "known_error": "In 25 pure metals the vacancy's energy was 0.3 eV from the measured one on average and up to 1.1 eV off; no alloy or metallic compound was checked, and of magnetic compounds only two oxides, whose O vacancies were 0.3 and 0.9 eV too high."}, "notes": ["It is in a ferromagnetic supercell of 60 atoms that repeats every 12.8 Å.", "In the compound the chemical potential of Al is at most its element's, and wherever it is lower, the vacancy costs less by as much.", "An element's sites are numbered in the order in which the structure lists them."], "caution": "The crystal's structure or ground state is in some doubt; see the notes after the results.", "values": {"formation_energy_with_its_atom_put_in_its_element_eV": 1.13, "the_same_with_no_atom_moved_eV": 1.23, "element_as": "fcc Al (space group Fm-3m)", "change_of_net_moment_muB": -2.8}, "structure": {"cell": {"a": 12.759}, "sites": [["Sr", "4a", 0.065, 0.065, 0.065], ["Sr", "4a", 0.4366, 0.4366, 0.4366], ["Sr", "12b", 0.0467, 0.7719, 0.6877], ["Sr", "12b", 0.051, 0.7554, 0.1919], ["Al", "4a", 0.8193, 0.8193, 0.8193], ["Al", "12b", 0.0004, 0.3314, 0.0629], ["Al", "12b", 0.0052, 0.3263, 0.5583]], "relaxed_in": "r²SCAN", "starting_structure": "a calculated one from the Materials Project"}, "ground_state": {"method": "r²SCAN", "program": "dft", "energy_above_hull_meV_per_atom": 0, "magnetic_order": "ferromagnetic", "kind_of_order_is_decided_in_this_method": false}, "notes_on_the_results": {"notes": ["Of the sites that DFT relaxed, the cheapest is Al2.", "Relaxing moves the nearest atoms: 2 Al by 0.04 Å inwards on average.", "A learned potential (PET-OMat) gave DFT its first guesses, and found no other low minimum by pushing the atoms around this vacancy. Also relaxed: Al3, 0.43 eV higher (its largest move is Al's 0.24 Å); Al1, 0.57 eV higher (its largest move is Sr's 0.20 Å). That comparison is only on the relaxation's coarser k-points.", "The remaining notes are on the crystal's structure and ground state.", "The magnetic order is undecided, since a rougher run with opposed spins, which are slight within the atomic spheres, ended near or below parallel spins and wasn't followed up. DFT often gives a metal weak moments that the real one lacks, so this one's may not be real."]}, "run_times": {"this_property": ["The learned potential PET-OMat, relaxations of a supercell with a vacancy (59 atoms, 3 defect positions): 56 s on 16 vCPUs (AMD EPYC).", "r²SCAN relaxation in a fixed cell, 4 runs (3×3×3 k-mesh, spin-polarised): from 2.4 min (59 atoms, 4 steps) to 7.6 min (59 atoms, 5 steps) on 16 vCPUs (AMD EPYC), summing to 21 min.", "r²SCAN single point, 6 runs (spin-polarised): from 52 s (60 atoms, 3×3×3 k-mesh) to 13 min (59 atoms, 5×5×5 k-mesh) on 16 vCPUs (AMD EPYC), summing to 29 min.", "Together these used 13 vCPU-hours.", "Its runs, timed or not, include those on the perfect crystal, but not any shared ones behind its element's energy."]}}